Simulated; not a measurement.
{"formula": "MoPt", "space_group": "Pmma", "property": "relaxed structure and formation energy", "method": {"name": "r²SCAN", "program": "dft", "known_error": "On alloys and other crystals with few anions or none in our tests, it missed measured formation enthalpies by 0.05 eV per atom and volumes by 1.5% on average."}, "notes": ["A learned potential took the relaxation's first steps, and DFT finished it. No distortion of lower symmetry was looked for, except any that an order of spins or orbitals brings, so the crystal may be unstable against one.", "The values with spin–orbit coupling rest on a further run, with no atom moved. All the others leave it out.", "The hull is built from a list of measured and predicted phases of these elements, in the same method. Most of those were relaxed by a learned potential and then loosely by DFT, which in a few left the potential's cell as it was.", "In our tests the cohesive energies of 22 transition metals missed by 0.4 eV per atom on average, and a compound carries its elements' errors in proportion.", "The states at the Fermi level are averaged over about 0.1 eV.", "The formation energy is relative to bcc Mo and fcc Pt."], "values": {"formation_energy_eV_per_atom": -0.348, "energy_above_hull_meV_per_atom": 0, "cohesive_energy_eV_per_atom": 6.0, "band_gap_eV": 0.0, "states_at_fermi_level_per_eV_per_atom": 0.69, "unenhanced_sommerfeld_coefficient_mJ_per_K2_per_mol_of_atoms": 1.63, "density_g_per_cm3": 15.98, "volume_Å3_per_atom": 15.12, "magnetic_order": "none", "formation_energy_with_spin_orbit_eV_per_atom": -0.344, "band_gap_with_spin_orbit_eV": 0.0, "states_at_fermi_level_with_spin_orbit_per_eV_per_atom": 0.71, "dimensions_of_bonding": 3, "is_polar": false, "nearest_neighbours_Å": {"Mo–Mo": 2.73, "Pt–Pt": 2.73}, "neighbours": {"Mo": "4 Mo (2 at 2.73 and 2 at 2.76 Å) and 8 Pt (4 at 2.76, 2 at 2.82 and 2 at 2.83 Å) [anticuboctahedron]", "Pt": "4 Pt (2 at 2.73 and 2 at 2.76 Å) and 8 Mo (4 at 2.76, 2 at 2.82 and 2 at 2.83 Å) [anticuboctahedron]"}, "lowest_mixture_of_other_formulas": [{"formula": "MoPt2", "space_group": "Immm", "share_of_atoms": 0.75, "formation_energy_eV_per_atom": -0.387, "structure_is_from": "the Materials Project"}, {"formula": "Mo", "share_of_atoms": 0.25}], "energy_above_that_mixture_meV_per_atom": -58}, "measured": ["Measured on MoPt (phase not stated): density 15.7 g/cm³ (approximate)."], "structure": {"cell": {"a": 4.476, "b": 2.729, "c": 4.952}, "sites": [["Mo", "2e", 0.25, 0, 0.1623], ["Pt", "2f", 0.25, 0.5, 0.6632]], "relaxed_in": "r²SCAN", "before_relaxation": {"source": "a calculated one from the Materials Project", "space_group": "Pmma", "cell": {"a": 4.477, "b": 2.734, "c": 4.958}, "sites": [["Mo", "2e", 0.25, 0, 0.1618], ["Pt", "2f", 0.25, 0.5, 0.6627]]}}, "notes_on_the_results": {"notes": ["Learned potentials relaxed some other structures of this formula and put them higher, and DFT didn't calculate them. The nearest are in space groups P4/mmm and Amm2, and are estimated to lie about 70 and 125 meV per atom higher.", "The relaxed crystal is itself among the listed phases, one from the Materials Project, and the Materials Project or the COD lists a sample in its space group.", "No lower state came from starting with parallel or opposed spins."]}, "run_times": {"relaxation_and_ground_state": ["r²SCAN single point, 12 runs: from 3 s (4 atoms, 540 k-points, light settings) to 30 s (4 atoms, 540 k-points, spin-polarised, light settings) on 4 vCPUs (AMD EPYC), summing to 2.9 min.", "r²SCAN relaxation (4 atoms, 600 k-points, 5 steps): 18 s on 4 vCPUs (AMD EPYC).", "r²SCAN relaxation (4 atoms, 3,520 k-points, 6 steps): 42 s on 16 vCPUs (Intel Xeon).", "r²SCAN single point with band energies (4 atoms, 672 k-points, bands at 558 k-points): 13 s on 4 vCPUs (AMD EPYC).", "r²SCAN single point with density of states (4 atoms, 2,592 k-points): 20 s on 4 vCPUs (AMD EPYC).", "r²SCAN+SOC single point with density of states (4 atoms, 2,592 k-points): 43 s on 16 vCPUs (AMD EPYC).", "Together these used 38 vCPU-minutes."]}}